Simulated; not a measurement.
{"step": "Ni(Me-amd)* → Ni* + Me-amd*", "abbreviations": {"Me-amd": "N,N'-dimethylacetamidinate, C4H9N2"}, "face": "Ni(111)", "about": "Part of a network of reactions for the thermal atomic layer deposition of Ni on itself. The slab was cut from the crystal at rev-vdW-DF2's lattice (a = 3.497 Å), and is 6.1 Å thick, with its lowest 50% of atoms held. It's a magnet in rev-vdW-DF2, with up to 0.7 μB on an atom, and the learned potentials that proposed its structures take no spin. In rev-vdW-DF2's tests of this slab with Cl, CO and an adatom, a finer k-mesh than the energies' moved an energy of adsorption by up to 0.01 eV (0.8%), a wider cell (where the site was the same) by 0.007 eV (0.4%), and more held layers by 0.01 eV (0.6%), where the percentages are of those energies' mean size. r²SCAN+rVV10 makes the clean slab a stronger magnet than rev-vdW-DF2 does (0.81 μB an atom against 0.65), and can stand apart on it: counted from CH₄ and H₂, it puts a C atom 0.48 eV higher, against at most 0.13 on the pure metals without spin.", "method": "Plane-wave PAW DFT in our DFT code. rev-vdW-DF2 made the structures and vibrations, from starts that learned potentials proposed, and r²SCAN+rVV10, optB88-vdW and RPBE are single points on those structures. optB88-vdW is close kin to rev-vdW-DF2, so their agreement shows little, and RPBE has no dispersion, so it binds large fragments too weakly. A star marks what is adsorbed. Each fragment is alone in its cell on a clean face, where a film that grows is crowded and rough. Energies are electronic, with no zero-point energy unless they say so. The slab is Ni64, with its lowest 32 atoms held, in a cell of 0.85 nm² by 25 Å, with a dipole correction. Its k-mesh is 2×2 shifted for structures and 3×3 shifted for energies, which are extrapolated from a Gaussian smearing of 0.2 eV. Each energy had a search for lower electronic states. rev-vdW-DF2's also tested for a magnet, and the other methods have spin only where it found one. Wavenumbers are with the slab held still, so by the reduced mass the stretch of a bond to one of its atoms is too low, by up to about half where that atom is much the lighter. Reactants and products are each at their lowest found, and apart, from runs that aren't among those timed here. Atoms count as bonded within 1.22 times the sum of their covalent radii plus 0.1 Å, and hollows of different stacking aren't told apart.", "search": "The learned potential PET-MAD began 32 scans, and refined the lowest, which it also tried at 24 other places. Another learned potential climbed from 32 copies of the lowest tops. DFT tried 4 of the lowest paths, and a lower one may exist. Moves between sites and conformers are taken to be faster than the step. One calculator jumped between all these structures, which is the likely cause of any warning on its trajectory's energy.", "known_errors": ["Against 15 barriers of small molecules on Ru, Rh, Ir and NiAl, derived from measurements (three are those of functionals that match molecular beams, one of them RPBE), the mean absolute error was 0.41 eV (46% of the mean size) in rev-vdW-DF2, 0.50 (55%) in r²SCAN+rVV10, 0.35 (39%) in optB88-vdW and 0.16 (18%) in RPBE. On average rev-vdW-DF2 put the 7 from the gas 0.56 eV (77%) too low, the 5 splittings on the surface 0.29 eV (31%) too low and the 3 recombinations 0.28 eV (22%) too high. In rev-vdW-DF2, 29 differences between them of over 0.2 eV (0.87 on average) were 58% off, and 86% had the right sign. So rev-vdW-DF2 missed our pass mark (0.2 eV and 25%, with differences under 50% off and 85% right in sign). RPBE met it. Trends between faces are barely tested. No measured case had a halogen, a precursor or a large ligand, or was on Mo or a silicide.", "In all 26 whole reactions that were checked against tabulated enthalpies (of metal halides, carbonyls and RuO₄), all four methods put the way from the gaseous precursor to the film too far uphill, by a mean 1.6 to 1.9 eV a molecule (47% to 57% of the mean size). Their spread doesn't show this error, and how it's shared among the steps is unknown.", "A random 162 steps were searched again on PET-MAD alone, about three times as hard and from another seed. In rev-vdW-DF2 its top was over 0.1 eV lower (about 14% of a typical barrier) in 24, and that much higher in 11. Only 10 of the lower ones were converged saddles that lead to the products, and those were at most 0.5 eV lower.", "As a test of the program alone, VASP made r²SCAN+rVV10 single points on the same structures for 1099 steps of smaller fragments without spin. Its barriers differed from our DFT code's by a mean 0.004 eV (0.6% of their mean size), and by at most 0.03."], "outcome": "The top is a saddle that was converged on DFT's forces, with a negative curvature along its mode. DFT relaxations from its two sides gave the structures before and after it. Those could stop at 0.05 eV/Å, so either may be a shelf and no true minimum.", "top_above_the_reactants_eV": {"rev-vdW-DF2": 0.41, "r²SCAN+rVV10": 0.51, "optB88-vdW": 0.4, "RPBE": 0.33, "range": "0.18 eV, 44% of their mean size (0.11 eV without RPBE)"}, "reaction_energy_eV": {"rev-vdW-DF2": 0.19, "r²SCAN+rVV10": 0.18, "optB88-vdW": 0.21, "RPBE": 0.19, "range": "0.03 eV, 16% of their mean size (0.03 eV without RPBE)", "signs": "agree"}, "rates": {"about": "By transition-state theory, at kT/h over the highest in free energy of the top and the two sides, with no tunnelling, diffusion or count of equivalent paths. Where two fragments meet, a constant is per site, and is to be multiplied by both coverages. The adsorbate's atoms vibrate harmonically on a rigid slab, with imaginary modes and those under 50 cm⁻¹ raised to that, which understates the entropy of what is loosely bound.", "°C": [200, 300, 400], "forward": {"rev-vdW-DF2_zero_point_change_to_the_top_eV": -0.02, "rev-vdW-DF2_prefactor_over_the_top_at_300_°C_per_s": "8.0e+12", "log10_rate_constant_per_s": {"rev-vdW-DF2": [8.8, 9.5, 10.0], "r²SCAN+rVV10": [7.7, 8.6, 9.3], "optB88-vdW": [8.9, 9.6, 10.1], "RPBE": [9.6, 10.2, 10.6], "range": [1.9, 1.6, 1.3], "range_without_RPBE": [1.2, 1.0, 0.8]}}, "backward": {"rev-vdW-DF2_zero_point_change_to_the_top_eV": -0.01, "rev-vdW-DF2_prefactor_over_the_top_at_300_°C_per_s": "3.4e+12", "log10_rate_constant_per_s": {"rev-vdW-DF2": [10.3, 10.7, 11.0], "r²SCAN+rVV10": [9.0, 9.7, 10.1], "optB88-vdW": [10.7, 11.0, 11.2], "RPBE": [11.0, 11.3, 11.5], "range": [2.0, 1.6, 1.4], "range_without_RPBE": [1.7, 1.3, 1.1]}}}, "in_rev-vdW-DF2": {"apart": {"Ni(Me-amd)*": "Ni to 4 Ni; N to 1 Ni (×2)", "Ni*": "Ni to 3 Ni", "Me-amd*": "N to 1 Ni; N to 2 Ni"}, "along_the_path": {"before": {"eV_against_the_top_on_the_structures_mesh": -0.39, "parting_Ni1–N12_Å": 1.96, "bonded": "Ni to 4 Ni; N to 1 Ni (×2)"}, "top": {"eV_against_the_top_on_the_structures_mesh": 0.0, "parting_Ni1–N12_Å": 3.47, "bonded": "Ni to 4 Ni; N to 1 Ni (×2)"}, "after": {"eV_against_the_top_on_the_structures_mesh": -0.1, "parting_Ni1–N12_Å": 4.01, "bonded": "Ni to 3 Ni; N to 1 Ni (×2)"}}, "at_the_top": {"bonds_to_the_slab_Å": {"Ni1–Ni(s)": [2.22, 2.23, 2.62, 2.7], "N6–Ni(s)": [1.91], "N12–Ni(s)": [1.91]}, "own_bonds_Å": {"C2–N6": 1.46, "N6–C7": 1.34, "C7–C8": 1.51, "C7–N12": 1.34, "N12–C13": 1.46}, "bader_charge_e": -0.38, "bader_charges_e": {"Ni1": 0.03, "C2": 0.33, "N6": -1.08, "C7": 1.02, "C8": 0.01, "N12": -1.08, "C13": 0.33}, "work_function_eV": {"clean": 5.33, "with_it": 3.75}, "d_band_centre_of_the_bonded_atoms_when_clean_eV": -1.46, "moment_of_the_cell_μB": {"clean": 41.45, "with_it": 42.25}, "largest_move_of_a_slab_atom_Å": 0.17, "wavenumbers_cm-1": "52i 56 69 92 95 113 139 162 181 221 226 230 253 272 363 429 524 544 620 812 960 1001 1020 1060 1072 1093 1121 1140 1347 1359 1371 1398 1404 1417 1421 1426 1433 1457 1477 2871 2873 2920 2926 2940 2946 2950 3018 3065", "structure_Å": "Ni1 0.00 0.00 1.74; C2 4.91 -2.04 2.83; H3 4.97 -2.93 2.18; H4 5.93 -1.81 3.18; H5 4.28 -2.32 3.70; N6 4.32 -0.94 2.07; C7 3.90 0.15 2.72; C8 4.14 0.28 4.21; H9 4.94 -0.37 4.55; H10 3.23 0.03 4.78; H11 4.41 1.32 4.46; N12 3.27 1.13 2.07; C13 2.79 2.28 2.84; H14 3.62 2.96 3.13; H15 2.24 1.97 3.74; H16 2.10 2.86 2.21; Ni(s) -0.70 -1.10 -0.06; Ni(s) -1.83 1.09 0.08; Ni(s) 1.75 -1.02 0.08; Ni(s) 0.61 1.18 -0.05; Ni(s) 4.30 -1.04 0.16; Ni(s) 3.08 1.14 0.17"}}, "run_times": ["a search for a fragment's poses with the learned potential PET-MAD (80 atoms): 1,035 s on 16 vCPUs (AMD EPYC).", "a search for a step's saddles with the learned potential PET-MAD (80 atoms): 1,683 s on 16 vCPUs (Intel Xeon).", "rev-vdW-DF2 search for a saddle and its ends in our DFT code, with the learned potential PET-MAD choosing the steps (80 atoms): 3,806 s on 16 vCPUs (Intel Xeon).", "rev-vdW-DF2 relaxation of a slab in our DFT code (64 atoms): 78 s on 16 vCPUs (AMD EPYC).", "rev-vdW-DF2 single point on a slab in our DFT code, with a search for lower electronic states, 3 runs (64 to 80 atoms): 123 to 254 s each on 16 vCPUs (AMD EPYC).", "r²SCAN+rVV10 single point on a slab in our DFT code, with a search for lower electronic states, 2 runs (64 to 80 atoms): 859 to 1,115 s each on 16 vCPUs (AMD EPYC, Intel Xeon).", "optB88-vdW single point on a slab in our DFT code, with a search for lower electronic states, 2 runs (64 to 80 atoms): 463 to 522 s each on 16 vCPUs (AMD EPYC, Intel Xeon).", "RPBE single point on a slab in our DFT code, with a search for lower electronic states, 2 runs (64 to 80 atoms): 187 to 286 s each on 16 vCPUs (Intel Xeon).", "searches for saddles and their ends with a learned potential, and not DFT (80 atoms): 14 s on one shared H100.", "rev-vdW-DF2 force constants of an adsorbate by finite differences in our DFT code, 3 runs (80 atoms): 694 to 1,491 s each on 16 vCPUs (AMD EPYC, Intel Xeon)."]}